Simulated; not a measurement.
{"formula": "CrW2Se2S4", "space_group": "R3m", "property": "dielectric response", "method": {"name": "PBEsol+U (U = 2.8 eV on Cr and 6.2 eV on W) perturbation theory, at 0 K, in its magnetic order", "program": "dft", "known_error": "In our tests of PBEsol on magnetic insulators, nearly all with a U, the electronic permittivity was typically 17% above the measured one (17 crystals, whose mean errors ran from 5 to 40%), and the static one typically 15% off, mostly too high, and at worst by about 43% (19, many measured at room temperature), but no tested crystal was made of layers or chains."}, "notes": ["The indices and the reflectance, at normal incidence, hold well below the gap and above the vibrations, and the polarisability is by Clausius and Mossotti's relation. A single permittivity is a mean over directions, and the single index and the reflectance follow from the mean electronic permittivity. The principal indices are listed lowest first, and the birefringence is their spread.", "Tensors have x along a and y in the plane of a and b.", "The listed frequencies are harmonic, at Γ and transverse, with each degenerate set given once. Stability away from Γ wasn't calculated.", "The static permittivity is for a cell that keeps its shape, so it leaves out any part from a piezoelectric strain.", "The values leave out spin–orbit coupling.", "The remaining notes are on the crystal's structure and ground state.", "r²SCAN+rVV10 can choose the wrong magnetic order, or give one to a crystal that really has none."], "caution": "Some of these results are doubtful; see the notes after them.", "values": {"static_permittivity": 26.9, "electronic_permittivity": 26.3, "ionic_permittivity": 0.58, "refractive_index": 5.13, "principal_refractive_indices": [2.479, 5.708, 6.333], "birefringence": 3.854, "reflectance_below_the_gap": 0.454, "electronic_polarisability_Å3_per_formula_unit": 37.3, "static_permittivity_tensor": [[41.7, 0, 0.01], [0, 32.8, 0], [0.01, 0, 6.15]], "electronic_permittivity_tensor": [[40.1, 0, 0.01], [0, 32.6, 0], [0.01, 0, 6.15]], "born_charges_e": [{"site": "Cr", "mean": -1.43, "tensor": [[-2.73, 0, 0.01], [0, -1.26, 0], [0, 0, -0.28]]}, {"site": "W1", "mean": -0.85, "tensor": [[-2.23, 0, -0.01], [0, -0.23, 0], [0, 0, -0.09]]}, {"site": "W2", "mean": -0.85, "tensor": [[-2.23, 0, -0.01], [0, -0.23, 0], [0, 0, -0.08]]}, {"site": "Se1", "mean": 0.72, "tensor": [[1.39, 0, -0.47], [0, 0.64, 0], [0.02, 0, 0.14]]}, {"site": "Se2", "mean": 0.71, "tensor": [[1.37, 0, 0.49], [0, 0.64, 0], [-0.02, 0, 0.13]]}, {"site": "S1", "mean": 0.43, "tensor": [[1.1, 0, 0.12], [0, 0.11, 0], [-0.02, 0, 0.08]]}, {"site": "S2", "mean": 0.42, "tensor": [[1.11, 0, -0.11], [0, 0.11, 0], [0.02, 0, 0.02]]}, {"site": "S3", "mean": 0.42, "tensor": [[1.12, 0, -0.12], [0, 0.11, 0], [0.02, 0, 0.03]]}, {"site": "S4", "mean": 0.42, "tensor": [[1.1, 0, 0.09], [0, 0.1, 0], [-0.02, 0, 0.05]]}], "infrared_active_frequencies_cm-1": [14, 14, 15, 16, 23, 25, 118, 121, 162, 249, 263, 273, 273, 277, 277, 298, 317, 317, 330, 330, 379, 380, 406, 407], "permittivity_that_each_adds": [0.0, 0.0, 0.0, 0.0, 0.0, 0.0, 0.0, 0.0, 0.03, 0.29, 0.06, 0.0, 0.0, 0.0, 0.0, 0.0, 0.16, 0.04, 0.0, 0.0, 0.0, 0.0, 0.0, 0.0], "other_optical_frequencies_cm-1": [], "highest_polar_longitudinal_frequency_cm-1": 407}, "structure": {"cell": {"a": 3.199, "c": 56.987}, "sites": [["Cr", "3a", 0, 0, 0], ["W", "3a", 0, 0, 0.2213], ["W", "3a", 0, 0, 0.4454], ["Se", "3a", 0, 0, 0.3053], ["Se", "3a", 0, 0, 0.3614], ["S", "3a", 0, 0, 0.0848], ["S", "3a", 0, 0, 0.1393], ["S", "3a", 0, 0, 0.5273], ["S", "3a", 0, 0, 0.5818]], "relaxed_in": "r²SCAN+rVV10", "starting_structure": "a calculated one from the Alexandria database"}, "ground_state": {"method": "r²SCAN+rVV10", "program": "dft", "energy_above_hull_meV_per_atom": 59, "magnetic_order": "antiferromagnetic"}, "notes_on_the_results": {"notes": ["In r²SCAN+rVV10 the gap is under 0.3 eV, so the crystal was relaxed again in PBEsol+U, with a U of 2.8 eV on Cr and 6.2 eV on W. These results are for that crystal, and the structure that is given is the one from which it began. The new cell is 3.8% larger, with the space group Cm, and its gap on the k-mesh is 0.20 eV. Any axes, sites and symmetries in these results are that group's.", "The k-mesh may be coarse for the vibrations. It wasn't refined further, since a small error in their forces would change the static permittivity by under 4%.", "Light that passes straight through the layers has indices of 5.708 and 6.333, which differ by 0.625. The least direct gap is only 0.34 eV in PBEsol+U, whose gaps are usually too narrow, so the electronic permittivity and the figures that grow with it may be too large. In our tests r²SCAN's ε∞ was 7% above measurement in GaAs, but 29% in Cu₂O, whose band edge has d states.", "For a field straight across the layers the static permittivity is 6.15. Of the 0.58 that the ions add to the mean permittivity, 0.29 comes from the vibration at 249 cm⁻¹ (kinetic energy 75% Cr and 25% Se), 0.16 from that at 317 cm⁻¹ (74% S and 26% W) and 0.06 from that at 263 cm⁻¹ (75% Cr and 25% Se). The polar vibrations' mean frequency, weighted by what each adds and taken over inverse squares, is 259 cm⁻¹. That leaves out those under 162 cm⁻¹, which together add only 0.01.", "The lowest optical vibration's kinetic energy is 42% Se, 32% W, 14% Cr and 11% S, and the highest one's 74% S and 26% W.", "The lowest frequency is too near zero to tell whether the crystal would distort, since for such a vibration a real one under 20 cm⁻¹ can't be told from an imaginary one.", "With so narrow a gap the electronic permittivity can be far off.", "The remaining notes are on the crystal's structure and ground state.", "The crystal's relaxation began in space group P3m1 with 9 atoms in the primitive cell, and didn't keep that symmetry.", "Calculated moments can open a gap as narrow as this crystal's in one that is really a metal, as r²SCAN's do in TaSe₂, though a real gap may also be wider."]}, "run_times": {"this_property": ["r²SCAN+U+rVV10 single point, 4 runs (36 atoms, 16 k-points, spin-polarised): 16 to 58 s each on 16 vCPUs, summing to 2.3 min.", "r²SCAN+U+rVV10 search for the lowest filling of the orbitals (36 atoms, 9 k-points, spin-polarised, light settings): 92 s on 16 vCPUs (AMD EPYC).", "r²SCAN+U+rVV10 relaxation, 2 runs (36 atoms, spin-polarised): 81 s (140 k-points, 2 steps) and 2.5 min (60 k-points, 7 steps) on 16 vCPUs (AMD EPYC).", "PBEsol+U single point, 6 runs (36 atoms, 16 k-points, spin-polarised): 36 s to 1.9 min each on 4 vCPUs, summing to 6.5 min.", "PBEsol+U single point (36 atoms, 96 k-points, spin-polarised): 69 s on 16 vCPUs (AMD EPYC).", "PBEsol+U search for the lowest filling of the orbitals (36 atoms, 9 k-points, spin-polarised, light settings): 3.1 min on 16 vCPUs (AMD EPYC).", "PBEsol+U relaxation, 2 runs (36 atoms, spin-polarised): 32 s (60 k-points, 2 steps) and 86 s (36 k-points, 8 steps) on 16 vCPUs (AMD EPYC).", "PBEsol+U single point with band energies, 3 runs (36 atoms, 60 k-points, spin-polarised): from 87 s (bands at 25 k-points) to 4.0 min (bands at 71 k-points) on 16 vCPUs, summing to 7.0 min.", "PBEsol+U DFPT Γ-point phonons, permittivity and Born charges with their ground state (36 atoms, 60 k-points, spin-polarised): 9.0 h on 32 vCPUs (Intel Xeon).", "PBEsol+U DFPT permittivity and Born charges with their ground state (36 atoms, 240 k-points, further k-points of its own for the field's response, spin-polarised): 34 min on 32 vCPUs (Intel Xeon).", "Together these used 311 vCPU-hours."]}}